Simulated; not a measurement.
{"formula": "Sc4SnGeC2", "space_group": "P-6m2", "property": "Bader charges", "method": {"name": "r²SCAN, with Bader's analysis of the density", "program": "our DFT code", "known_error": "In our tests on over 100 crystals, our DFT code's and VASP's mean charges of an element differed by 0.01 e in the median, and by about 0.3 e at most, in perchlorates, where our DFT code's match a calculation with all the electrons."}, "notes": ["A Bader charge is not an oxidation state: in a salt it's usually smaller, and in an alloy it also counts how the atoms share the space.", "Our own script averages the atoms' charges, and gives any maximum of the density on a bond between two like atoms of a non-metal or metalloid to those atoms.", "Electrons between the atoms, as in an electride, count as an atom's unless the density has a maximum there.", "The values leave out spin–orbit coupling."], "structure": {"cell": {"a": 3.352, "c": 14.347}, "sites": [["Sc", "2g", 0, 0, 0.3462], ["Sc", "2h", "1/3", "2/3", 0.1759], ["Sn", "1a", 0, 0, 0], ["Ge", "1d", "1/3", "2/3", 0.5], ["C", "2i", "2/3", "1/3", 0.2587]], "relaxed_in": "r²SCAN", "starting_structure": "a calculated one from the Open Quantum Materials Database"}, "values": {"mean_charges_e": {"Sc": 1.66, "Sn": -1.02, "Ge": -1.2, "C": -2.21}, "mean_basin_volumes_Å3": {"Sc": 10.7, "Sn": 32.8, "Ge": 28.5, "C": 17.8}}, "ground_state": {"method": "r²SCAN", "program": "our DFT code", "energy_above_hull_meV_per_atom": 14, "magnetic_order": "none"}, "run_times": {"this_property": ["Our DFT code, r²SCAN single point with Bader charges (8 atoms, 900 k-points): 22 s on 4 vCPUs (AMD EPYC)."]}}